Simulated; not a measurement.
{"material": "amorphous SiO₂/largely crystalline HfO₂ with an oxide layer of 75% Ge and 25% Zr", "family": "dipole layers between amorphous silica and largely crystalline hafnia", "design": {"dopant": "Zr", "codopant": "Ge", "share": 75}, "added_cations_1e14_per_cm2": {"Ge": 5.44, "Zr": 1.81}, "method": "Learned potentials made this structure. NEP89 quenched the two films, and PET-MAD relaxed them, and then, with every mass set to 25 u, melted the middle of the stack at 5000 K, held it at 3200 K for 4.5 ps, cooled it to 1400 K in 9 ps and then to 100 K, and relaxed it. r²SCAN at 500 eV (PAW, Γ point, dipole correction) then relaxed it for up to 12 steps, towards 0.12 eV/Å. Atoms tagged 0 stayed where the potentials put them, and those tagged 2 moved as one body. The undoped stacks' and crystalline oxides' values were calculated beforehand in the DFT code, with the same PAW files. A threshold shift is the vacuum step of a blank, which is the same stack with a layer of HfO₂, less this stack's.", "check_against_measurements": "This method missed its check: for six elements, differences between mean shifts were 0.32 V off, where 0.25 was allowed and predicting no change gives 0.44. That supports a large change's direction, and not its size. The other quantities are unchecked. No measured shift was compared for Ge. No measured shift was compared for Zr.", "limits": "There is no silicon channel, gate metal or fixed charge, and the layer was put at the interface by hand. The potentials have no explicit long-range electrostatics. PET-MAD's energies favour large dipoles more than r²SCAN's do, so it probably exaggerates differences between layers. The slab's free faces can set its gap. The melt's height is fixed by an assumed volume for each oxide, which the added thickness mostly repeats.", "note": "This is one small glass. Its step scatters from glass to glass by 0.6 to 1.2 V, depending on the layer, so only the mean of many is a prediction. A state's shares are as the DFT code divides it among the atoms, and another division would give other shares.", "zero_of_the_shifts": "The blank only adds HfO₂ to HfO₂, which should shift nothing, yet its vacuum step lies 0.26 ± 0.05 V from that of the stack with no layer, for an unknown cause. So the zero of these shifts is unsure by about that much, and those from the blank were mostly more negative than the measured ones. This layer's mean shift is negative from the blank and positive from the stack with no layer, so the calculation doesn't show which way it moves a threshold.", "threshold_shift_of_all_cells_V": {"mean": -0.076, "standard_error": 0.07, "cells": 124, "mean_from_the_stack_with_no_layer": 0.179}, "r2SCAN": {"vacuum_step_hafnia_less_silica_eV": -0.75, "slab_gap_eV": 3.529, "highest_filled_state_shares": {"O": 0.95, "Si": 0.0, "Hf": 0.05, "Ge": 0.0, "Zr": 0.0}, "lowest_empty_state_shares": {"O": 0.58, "Si": 0.04, "Hf": 0.06, "Ge": 0.31, "Zr": 0.01}, "threshold_shift_V": -0.678, "largest_force_left_eV_per_angstrom": 0.203, "dopants": {"Ge": {"effective_coordination_number": 4.26, "oxygen_bond_angstrom": 1.778, "share_of_its_oxygens_on_Si": 0.48, "share_of_its_oxygens_on_Hf": 0.48}, "Zr": {"effective_coordination_number": 5.32, "oxygen_bond_angstrom": 2.097, "share_of_its_oxygens_on_Si": 0.3, "share_of_its_oxygens_on_Hf": 0.7}}, "Si_O_Si_bridges": 40, "oxygens_on_one_Si": 16, "O_O_bonds": 0}, "structure_from_the_learned_potentials": {"cell_angstrom": [10.5, 10.5, 29.0], "elements": "O Si Si Si O O O Si O O O Si Si O Si O Si Si Si O Si O O Si O O O Si Si O O O O O Si O O Si O O Si O O O O Si O O Si O O O O Si O Si O O O Si Si O O Si O O O O O O O O O O O O O O O Hf O O O Hf O O O Hf O O Hf O Hf O O O O Hf O O O Hf O O Hf O O Hf Hf Hf O O O Hf O Hf O O O O O Hf Hf Hf Hf O O O Hf Hf O O Hf O O O Hf Hf Hf O Hf O O O O O O O Ge O Ge O O Ge O Ge O O Zr O O O O Zr O Ge Ge O", "tags": "001111000001101110010001101001100011101001111100110101001111100011011110122121111112121212212111211222211221211221212212121221111222122211212221111111111111111111111111", "positions_angstrom": [[3.377, 3.662, 5.788], [4.443, 4.417, 6.771], [6.926, 6.302, 8.992], [4.13, 2.088, 11.579], [5.991, 5.185, 9.737], [2.567, 7.381, 11.975], [4.053, 10.207, 8.236], [3.452, 9.07, 7.233], [10.32, 10.194, 5.601], [0.429, 7.787, 6.884], [9.6, 4.135, 7.099], [3.439, 9.944, 15.518], [4.747, 10.106, 9.698], [0.727, 4.237, 5.144], [5.397, 2.157, 14.311], [3.894, 8.866, 10.345], [9.215, 6.441, 14.121], [1.226, 7.245, 8.233], [0.24, 4.218, 8.218], [8.775, 2.719, 14.537], [5.361, 7.169, 6.716], [0.87, 9.965, 8.056], [9.397, 2.346, 5.11], [2.35, 8.5, 10.818], [0.394, 1.343, 10.049], [4.699, 8.564, 6.329], [8.313, 1.642, 10.558], [9.644, 3.925, 5.512], [10.428, 0.563, 8.731], [3.23, 8.335, 15.665], [9.048, 10.213, 9.08], [4.219, 6.012, 6.649], [7.773, 5.666, 7.743], [6.551, 6.678, 5.724], [1.221, 4.945, 13.656], [4.448, 0.882, 10.604], [10.071, 3.702, 9.638], [0.819, 9.331, 6.556], [5.251, 2.272, 12.738], [2.749, 7.837, 8.071], [1.814, 3.294, 5.99], [8.765, 7.348, 12.883], [4.185, 3.416, 10.734], [2.506, 0.392, 16.379], [3.222, 10.297, 13.931], [3.002, 5.868, 11.677], [6.019, 4.172, 6.379], [0.948, 5.666, 8.329], [7.897, 0.065, 10.161], [6.394, 10.179, 9.597], [9.992, 1.498, 7.478], [1.826, 9.805, 11.638], [1.41, 1.772, 5.58], [4.47, 4.607, 9.716], [2.364, 9.515, 6.105], [7.235, 5.285, 6.234], [0.252, 4.483, 19.517], [2.711, 1.759, 12.277], [1.165, 7.896, 9.81], [2.107, 0.352, 12.834], [9.799, 2.425, 10.659], [4.112, 3.984, 8.296], [5.928, 7.349, 8.244], [10.37, 1.303, 5.896], [4.289, 5.359, 12.488], [1.544, 2.917, 18.125], [1.483, 3.366, 7.588], [8.048, 9.578, 11.463], [4.108, 2.327, 15.236], [10.063, 2.803, 12.2], [3.372, 5.742, 10.102], [8.346, 4.826, 5.117], [8.699, 1.585, 20.34], [3.348, 5.337, 22.072], [10.346, 0.086, 22.069], [8.319, 6.254, 20.294], [6.846, 7.864, 21.882], [6.286, 3.801, 18.78], [1.353, 3.439, 14.315], [3.258, 7.871, 19.686], [6.713, 1.795, 17.106], [1.595, 1.481, 20.263], [5.26, 6.7, 20.14], [10.348, 3.863, 23.458], [7.001, 8.012, 15.738], [8.596, 2.569, 23.829], [6.205, 3.476, 15.003], [1.597, 1.199, 22.352], [9.587, 8.442, 18.89], [5.096, 7.821, 23.837], [3.348, 3.861, 23.455], [5.668, 5.606, 17.195], [5.099, 1.198, 22.352], [8.87, 2.833, 18.202], [6.626, 7.845, 18.227], [9.916, 7.332, 15.266], [3.346, 2.61, 21.868], [9.13, 1.521, 16.831], [5.151, 1.51, 20.25], [1.601, 5.009, 23.889], [3.347, 0.083, 22.066], [8.597, 6.455, 22.369], [1.596, 2.569, 23.822], [10.131, 5.244, 13.529], [2.154, 4.972, 18.453], [8.597, 10.266, 23.886], [10.348, 5.339, 22.076], [5.142, 3.612, 16.989], [10.346, 9.118, 23.464], [2.295, 2.396, 16.337], [0.251, 1.9, 15.773], [5.097, 2.568, 23.824], [10.34, 2.614, 21.871], [6.742, 5.806, 18.976], [5.098, 5.008, 23.887], [10.078, 6.405, 19.384], [10.338, 7.865, 21.883], [8.594, 7.822, 23.844], [6.963, 4.8, 12.768], [6.846, 2.612, 21.869], [5.149, 6.424, 14.704], [8.596, 1.202, 22.354], [6.971, 1.923, 19.421], [5.099, 6.45, 22.365], [6.848, 3.861, 23.457], [8.559, 6.192, 17.852], [1.652, 6.546, 20.099], [4.607, 9.33, 19.77], [6.428, 8.882, 19.938], [3.347, 9.117, 23.461], [6.849, 5.337, 22.074], [1.598, 10.264, 23.883], [10.417, 2.501, 19.658], [5.096, 10.264, 23.884], [1.594, 7.822, 23.836], [8.599, 5.01, 23.89], [5.208, 7.407, 16.372], [3.373, 2.276, 19.697], [6.847, 9.116, 23.463], [4.042, 2.121, 17.795], [1.597, 6.451, 22.366], [6.848, 0.084, 22.069], [3.345, 7.862, 21.88], [1.886, 9.256, 19.215], [6.104, 7.522, 12.212], [1.804, 4.9, 12.157], [8.155, 10.218, 16.433], [0.361, 8.951, 16.748], [10.493, 2.292, 13.894], [0.69, 6.21, 17.563], [7.686, 4.088, 14.21], [0.679, 0.705, 13.522], [4.989, 9.794, 16.267], [5.72, 6.072, 13.118], [6.307, 0.848, 14.577], [6.478, 0.254, 16.23], [3.194, 4.317, 16.732], [3.255, 6.93, 17.854], [8.585, 7.97, 16.874], [8.103, 5.586, 14.983], [7.894, 7.029, 10.074], [7.093, 10.468, 19.021], [3.52, 4.212, 19.603], [1.482, 7.314, 16.136], [10.3, 0.692, 18.284], [0.407, 9.548, 18.414], [7.71, 7.875, 11.61], [1.834, 6.036, 14.647]]}, "structure_after_r2SCAN": {"cell_angstrom": [10.5, 10.5, 29.0], "elements": "O Si Si Si O O O Si O O O Si Si O Si O Si Si Si O Si O O Si O O O Si Si O O O O O Si O O Si O O Si O O O O Si O O Si O O O O Si O Si O O O Si Si O O Si O O O O O O O O O O O O O O O Hf O O O Hf O O O Hf O O Hf O Hf O O O O Hf O O O Hf O O Hf O O Hf Hf Hf O O O Hf O Hf O O O O O Hf Hf Hf Hf O O O Hf Hf O O Hf O O O Hf Hf Hf O Hf O O O O O O O Ge O Ge O O Ge O Ge O O Zr O O O O Zr O Ge Ge O", "tags": "001111000001101110010001101001100011101001111100110101001111100011011110122121111112121212212111211222211221211221212212121221111222122211212221111111111111111111111111", "positions_angstrom": [[3.377, 3.662, 5.788], [4.443, 4.417, 6.771], [6.921, 6.298, 8.984], [4.168, 2.034, 11.623], [5.975, 5.206, 9.742], [2.56, 7.353, 11.95], [4.053, 10.207, 8.236], [3.452, 9.07, 7.233], [10.32, 10.194, 5.601], [0.429, 7.787, 6.884], [9.6, 4.135, 7.099], [3.231, 9.991, 15.53], [4.748, 10.073, 9.698], [0.727, 4.237, 5.144], [5.242, 2.144, 14.463], [3.886, 8.826, 10.318], [9.068, 6.449, 14.076], [1.226, 7.245, 8.233], [0.24, 4.218, 8.218], [8.585, 2.745, 14.486], [5.361, 7.169, 6.716], [0.87, 9.965, 8.056], [9.397, 2.346, 5.11], [2.347, 8.487, 10.812], [0.366, 1.352, 10.053], [4.699, 8.564, 6.329], [8.274, 1.641, 10.488], [9.644, 3.925, 5.512], [10.428, 0.563, 8.731], [2.981, 8.384, 15.61], [9.056, 10.198, 9.069], [4.219, 6.012, 6.649], [7.773, 5.666, 7.743], [6.551, 6.678, 5.724], [1.08, 4.982, 13.683], [4.496, 0.791, 10.691], [10.052, 3.707, 9.625], [0.819, 9.331, 6.556], [5.197, 2.152, 12.868], [2.749, 7.837, 8.071], [1.814, 3.294, 5.99], [8.626, 7.352, 12.839], [4.361, 3.324, 10.73], [2.272, 0.452, 16.346], [3.133, 10.378, 13.938], [2.925, 5.816, 11.678], [6.019, 4.172, 6.379], [0.948, 5.666, 8.329], [7.878, 0.061, 10.115], [6.389, 10.154, 9.533], [9.992, 1.498, 7.478], [1.827, 9.796, 11.623], [1.41, 1.772, 5.58], [4.481, 4.559, 9.736], [2.364, 9.515, 6.105], [7.235, 5.285, 6.234], [-0.215, 4.596, 19.469], [2.677, 1.781, 12.203], [1.156, 7.89, 9.802], [2.054, 0.393, 12.79], [9.748, 2.429, 10.632], [4.112, 3.984, 8.296], [5.928, 7.349, 8.244], [10.37, 1.303, 5.896], [4.209, 5.285, 12.475], [1.154, 2.991, 18.09], [1.483, 3.366, 7.588], [7.996, 9.589, 11.43], [3.883, 2.483, 15.265], [9.949, 2.811, 12.18], [3.303, 5.615, 10.115], [8.346, 4.826, 5.117], [8.083, 1.694, 20.199], [2.764, 5.477, 22.023], [9.763, 0.226, 22.02], [7.794, 6.442, 20.242], [6.263, 8.004, 21.833], [5.835, 3.984, 18.811], [1.167, 3.463, 14.328], [2.718, 7.963, 19.66], [6.357, 2.054, 17.206], [1.033, 1.611, 20.225], [4.744, 6.887, 20.078], [9.764, 4.003, 23.409], [6.818, 8.102, 15.668], [8.012, 2.71, 23.78], [6.018, 3.555, 15.015], [1.013, 1.34, 22.303], [9.209, 8.577, 18.801], [4.513, 7.962, 23.788], [2.764, 4.002, 23.406], [5.248, 5.735, 17.112], [4.515, 1.339, 22.303], [8.649, 3.061, 17.966], [6.053, 7.975, 18.163], [9.724, 7.412, 15.184], [2.762, 2.751, 21.819], [8.769, 1.693, 16.664], [4.571, 1.631, 20.23], [1.017, 5.15, 23.84], [2.763, 0.224, 22.017], [8.014, 6.595, 22.32], [1.013, 2.709, 23.774], [10.001, 5.277, 13.482], [1.643, 5.058, 18.385], [8.014, 10.406, 23.837], [9.764, 5.479, 22.027], [4.752, 3.758, 16.937], [9.763, 9.259, 23.415], [2.008, 2.446, 16.331], [0.007, 1.848, 15.69], [4.514, 2.708, 23.775], [9.756, 2.755, 21.822], [6.272, 5.984, 18.91], [4.514, 5.148, 23.838], [9.59, 6.52, 19.347], [9.755, 8.006, 21.834], [8.011, 7.963, 23.795], [6.865, 4.829, 12.72], [6.262, 2.752, 21.82], [5.047, 6.548, 14.568], [8.013, 1.342, 22.305], [6.318, 2.082, 19.39], [4.516, 6.591, 22.316], [6.265, 4.002, 23.408], [8.083, 6.372, 17.81], [1.101, 6.708, 20.088], [4.046, 9.454, 19.861], [5.823, 8.962, 19.885], [2.764, 9.258, 23.412], [6.266, 5.478, 22.025], [1.015, 10.405, 23.834], [9.875, 2.611, 19.566], [4.512, 10.404, 23.835], [1.011, 7.963, 23.787], [8.015, 5.15, 23.841], [5.015, 7.552, 16.232], [2.798, 2.438, 19.663], [6.264, 9.257, 23.414], [3.669, 2.269, 17.816], [1.014, 6.592, 22.317], [6.264, 0.224, 22.02], [2.761, 8.002, 21.832], [1.457, 9.427, 19.183], [5.997, 7.508, 12.036], [1.708, 4.905, 12.2], [7.876, 10.312, 16.616], [0.073, 9.069, 16.689], [10.345, 2.281, 13.862], [0.191, 6.344, 17.524], [7.49, 4.115, 14.194], [0.606, 0.74, 13.426], [4.698, 9.807, 16.379], [5.621, 6.103, 13.019], [6.069, 0.872, 14.957], [6.15, 0.316, 16.731], [2.789, 4.402, 16.711], [2.67, 7.002, 17.843], [8.414, 8.09, 16.755], [7.982, 5.593, 14.964], [7.91, 7.037, 10.033], [6.24, 10.589, 18.68], [2.983, 4.371, 19.596], [1.219, 7.394, 16.158], [9.892, 0.846, 18.203], [0.008, 9.717, 18.334], [7.631, 7.892, 11.543], [1.642, 6.078, 14.695]]}, "run_times": ["melt and quench of 2 cells with the learned potential PET-MAD, 64 runs (168 atoms): 2,061 to 5,232 s each on 4 vCPUs (AMD EPYC, Intel Xeon).", "r²SCAN relaxation, 128 runs (168 atoms): 105 to 713 s each on 16 vCPUs (AMD EPYC, Intel Xeon).", "HSE06 single point, 3 runs (168 atoms): 410 to 518 s each on 16 vCPUs (AMD EPYC)."]}